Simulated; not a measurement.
{"material": "amorphous SiO₂/largely crystalline HfO₂ with an oxide layer of 75% Sr and 25% Zr", "family": "dipole layers between amorphous silica and largely crystalline hafnia", "design": {"dopant": "Sr", "codopant": "Zr", "share": 25}, "added_cations_1e14_per_cm2": {"Sr": 5.44, "Zr": 1.81}, "method": "Learned potentials made this structure. NEP89 quenched the two films, and PET-MAD relaxed them, and then, with every mass set to 25 u, melted the middle of the stack at 5000 K, held it at 3200 K for 4.5 ps, cooled it to 1400 K in 9 ps and then to 100 K, and relaxed it. r²SCAN at 500 eV (PAW, Γ point, dipole correction) then relaxed it for up to 12 steps, towards 0.12 eV/Å. Atoms tagged 0 stayed where the potentials put them, and those tagged 2 moved as one body. The undoped stacks' and crystalline oxides' values were calculated beforehand in the DFT code, with the same PAW files. A threshold shift is the vacuum step of a blank, which is the same stack with a layer of HfO₂, less this stack's.", "check_against_measurements": "This method missed its check: for six elements, differences between mean shifts were 0.32 V off, where 0.25 was allowed and predicting no change gives 0.44. That supports a large change's direction, and not its size. The other quantities are unchecked. Measured with Sr alone, in other stacks: the most negative of five caps of unknown dose (Kirsch et al., Applied Physics Letters, 2008), whose shifts were 0.25 to 0.6 V in size (Sivasubramani et al., VLSI Symposium 2007). No measured shift was compared for Zr.", "limits": "There is no silicon channel, gate metal or fixed charge, and the layer was put at the interface by hand. The potentials have no explicit long-range electrostatics. PET-MAD's energies favour large dipoles more than r²SCAN's do, so it probably exaggerates differences between layers. The slab's free faces can set its gap. The melt's height is fixed by an assumed volume for each oxide, which the added thickness mostly repeats.", "note": "This is one small glass. Its step scatters from glass to glass by 0.6 to 1.2 V, depending on the layer, so only the mean of many is a prediction. A state's shares are as the DFT code divides it among the atoms, and another division would give other shares.", "zero_of_the_shifts": "The blank only adds HfO₂ to HfO₂, which should shift nothing, yet its vacuum step lies 0.26 ± 0.05 V from that of the stack with no layer, for an unknown cause. So the zero of these shifts is unsure by about that much, and those from the blank were mostly more negative than the measured ones.", "threshold_shift_of_all_cells_V": {"mean": -1.057, "standard_error": 0.075, "cells": 128, "mean_from_the_stack_with_no_layer": -0.793}, "r2SCAN": {"vacuum_step_hafnia_less_silica_eV": -0.882, "slab_gap_eV": 3.633, "highest_filled_state_shares": {"Si": 0.02, "O": 0.96, "Hf": 0.01, "Sr": 0.01, "Zr": 0.0}, "lowest_empty_state_shares": {"Si": 0.0, "O": 0.45, "Hf": 0.55, "Sr": 0.0, "Zr": 0.0}, "threshold_shift_V": -0.278, "largest_force_left_eV_per_angstrom": 0.066, "dopants": {"Sr": {"effective_coordination_number": 6.02, "oxygen_bond_angstrom": 2.556, "share_of_its_oxygens_on_Si": 0.59, "share_of_its_oxygens_on_Hf": 0.59}, "Zr": {"effective_coordination_number": 4.58, "oxygen_bond_angstrom": 2.054, "share_of_its_oxygens_on_Si": 0.45, "share_of_its_oxygens_on_Hf": 0.45}}, "Si_O_Si_bridges": 41, "oxygens_on_one_Si": 14, "O_O_bonds": 0}, "structure_from_the_learned_potentials": {"cell_angstrom": [10.5, 10.5, 29.0], "elements": "Si Si O O Si O Si O Si Si O O O O O O Si O O Si O O Si O O O O O Si O O O O Si O O Si Si O O Si O Si Si O O Si Si O O O O O O Si O O O O O O O Si O O Si O Si Si O O Si O O O O O O Hf O Hf O O O Hf O O O O O O O Hf O O Hf O O O Hf O Hf Hf Hf Hf O Hf O Hf Hf O Hf O O O O O Hf O O Hf Hf O O Hf Hf O O O O O O O O O Hf Hf O O O Hf O Hf Hf O O Sr O O Sr O Zr O Zr O O O Sr O Sr Sr Sr", "tags": "010100001110000111011110010011111110011000011100010101100011100111101110222111122111211111221222111121221221211221212112212121111211122211211112111111111111111111", "positions_angstrom": [[4.026, 0.804, 6.048], [8.903, 4.098, 10.158], [7.85, 9.579, 5.202], [7.913, 4.578, 8.967], [6.425, 9.243, 5.959], [7.815, 1.216, 8.416], [9.622, 6.257, 5.877], [5.628, 2.714, 8.695], [4.46, 8.229, 11.209], [2.471, 2.764, 10.79], [2.065, 6.154, 12.359], [0.784, 2.546, 5.357], [5.471, 4.987, 5.408], [0.204, 5.222, 5.176], [9.85, 6.064, 7.496], [7.37, 6.783, 10.219], [6.919, 2.005, 9.515], [1.745, 9.816, 9.265], [6.724, 6.075, 7.469], [6.873, 5.784, 9.038], [2.263, 1.76, 9.501], [3.44, 3.909, 10.089], [2.031, 7.016, 13.816], [9.876, 7.841, 5.53], [8.093, 5.905, 5.367], [3.373, 9.486, 11.303], [2.8, 4.302, 5.296], [1.184, 4.244, 7.37], [7.743, 6.177, 11.74], [6.229, 0.9, 10.508], [1.444, 6.062, 9.418], [1.153, 3.27, 11.56], [4.454, 2.113, 16.169], [4.638, 4.002, 8.991], [5.468, 5.225, 9.619], [3.598, 0.368, 7.581], [8.024, 10.09, 8.325], [2.005, 6.721, 10.784], [5.038, 7.77, 12.619], [4.524, 2.376, 5.892], [1.084, 0.961, 5.66], [5.212, 10.276, 5.575], [9.383, 9.387, 5.772], [6.812, 9.886, 10.843], [0.986, 4.135, 17.457], [3.335, 2.336, 12.101], [1.238, 4.073, 5.758], [2.177, 0.593, 8.37], [4.113, 4.438, 7.549], [10.338, 9.719, 14.238], [6.049, 7.687, 5.561], [3.584, 7.046, 10.499], [2.629, 0.649, 5.179], [8.102, 9.616, 9.876], [5.686, 2.79, 15.31], [6.734, 9.429, 7.562], [9.28, 9.691, 7.377], [1.032, 0.646, 7.248], [8.056, 2.719, 10.504], [7.235, 2.959, 15.946], [1.125, 8.056, 10.985], [10.432, 10.447, 5.078], [4.257, 4.004, 5.991], [5.644, 8.875, 10.334], [10.299, 4.137, 9.37], [1.8, 9.508, 10.83], [1.043, 10.432, 11.931], [0.467, 5.274, 8.39], [1.235, 9.972, 13.517], [8.073, 7.284, 12.855], [0.644, 6.874, 14.63], [6.55, 6.152, 5.874], [5.428, 9.689, 23.11], [7.893, 8.27, 21.767], [2.878, 9.812, 23.223], [8.885, 6.638, 16.127], [6.034, 2.073, 13.915], [2.256, 3.537, 15.08], [2.704, 3.015, 17.016], [10.401, 9.84, 23.266], [9.729, 1.266, 22.913], [8.029, 9.415, 15.46], [0.186, 4.704, 21.164], [4.056, 7.427, 17.503], [9.496, 4.603, 22.78], [4.251, 10.069, 18.628], [9.178, 0.86, 17.635], [1.399, 2.877, 19.59], [9.439, 2.698, 19.307], [0.15, 1.062, 21.208], [2.989, 6.47, 23.15], [7.918, 4.418, 21.596], [5.268, 1.208, 19.148], [0.493, 2.929, 23.059], [8.362, 6.296, 23.241], [6.649, 9.874, 21.54], [9.087, 8.557, 17.941], [4.034, 2.74, 18.919], [5.271, 4.864, 21.077], [4.895, 6.044, 16.096], [5.457, 1.214, 21.304], [5.198, 8.289, 18.909], [4.132, 8.152, 22.661], [1.822, 2.925, 21.534], [7.658, 9.908, 17.415], [2.645, 8.179, 21.247], [1.534, 9.876, 21.616], [6.535, 6.558, 19.653], [4.184, 0.966, 22.914], [0.399, 1.247, 18.891], [0.939, 8.366, 17.054], [9.555, 7.945, 22.818], [0.302, 6.355, 23.122], [5.217, 8.341, 20.977], [2.723, 4.717, 21.306], [10.006, 2.717, 13.974], [5.71, 1.656, 23.922], [5.174, 4.486, 19.029], [6.741, 9.947, 19.522], [8.58, 2.875, 23.622], [6.858, 6.244, 21.723], [10.397, 4.5, 19.068], [7.968, 0.786, 22.192], [6.239, 5.312, 17.475], [4.252, 4.853, 22.815], [7.926, 6.493, 17.946], [6.356, 6.778, 15.053], [1.024, 9.88, 19.525], [1.421, 6.432, 19.364], [3.409, 2.93, 22.984], [6.606, 8.165, 17.521], [9.411, 6.42, 19.303], [8.715, 4.545, 17.782], [5.481, 6.682, 23.097], [2.662, 1.061, 21.392], [1.616, 6.38, 21.552], [7.985, 2.648, 17.846], [0.139, 8.113, 21.196], [5.941, 4.208, 23.601], [1.748, 1.278, 17.403], [6.516, 8.426, 13.998], [5.185, 9.553, 14.845], [0.253, 8.046, 19.018], [6.77, 2.723, 22.682], [6.53, 1.068, 17.577], [2.211, 8.65, 13.625], [8.313, 1.044, 13.96], [2.059, 0.701, 14.173], [9.031, 5.15, 11.394], [4.541, 0.533, 13.012], [3.772, 4.772, 17.478], [1.362, 2.642, 13.574], [7.013, 9.895, 12.441], [9.903, 8.256, 15.702], [3.265, 6.455, 14.72], [6.56, 3.033, 19.232], [5.221, 4.336, 14.989], [4.472, 4.801, 12.658], [6.699, 5.137, 12.365], [3.257, 9.943, 16.372], [1.865, 6.175, 16.813], [8.114, 4.932, 14.5]]}, "structure_after_r2SCAN": {"cell_angstrom": [10.5, 10.5, 29.0], "elements": "Si Si O O Si O Si O Si Si O O O O O O Si O O Si O O Si O O O O O Si O O O O Si O O Si Si O O Si O Si Si O O Si Si O O O O O O Si O O O O O O O Si O O Si O Si Si O O Si O O O O O O Hf O Hf O O O Hf O O O O O O O Hf O O Hf O O O Hf O Hf Hf Hf Hf O Hf O Hf Hf O Hf O O O O O Hf O O Hf Hf O O Hf Hf O O O O O O O O O Hf Hf O O O Hf O Hf Hf O O Sr O O Sr O Zr O Zr O O O Sr O Sr Sr Sr", "tags": "010100001110000111011110010011111110011000011100010101100011100111101110222111122111211111221222111121221221211221212112212121111211122211211112111111111111111111", "positions_angstrom": [[4.026, 0.804, 6.048], [8.916, 4.066, 10.134], [7.85, 9.579, 5.202], [7.909, 4.568, 8.967], [6.425, 9.243, 5.959], [7.815, 1.216, 8.416], [9.622, 6.257, 5.877], [5.628, 2.714, 8.695], [4.415, 8.192, 11.03], [2.447, 2.712, 10.753], [2.14, 6.057, 12.121], [0.784, 2.546, 5.357], [5.471, 4.987, 5.408], [0.204, 5.222, 5.176], [9.85, 6.064, 7.496], [7.418, 6.783, 10.204], [6.914, 1.991, 9.515], [1.754, 9.816, 9.253], [6.724, 6.075, 7.469], [6.884, 5.786, 9.035], [2.207, 1.807, 9.418], [3.499, 3.846, 10.136], [1.952, 6.797, 13.602], [9.876, 7.841, 5.53], [8.093, 5.905, 5.367], [3.317, 9.416, 11.309], [2.8, 4.302, 5.296], [1.184, 4.244, 7.37], [7.81, 6.128, 11.699], [6.228, 0.881, 10.49], [1.492, 6.06, 9.29], [1.133, 3.278, 11.49], [4.29, 1.713, 15.732], [4.65, 3.998, 8.988], [5.468, 5.236, 9.612], [3.598, 0.368, 7.581], [8.024, 10.09, 8.325], [2.025, 6.722, 10.626], [4.961, 7.535, 12.374], [4.524, 2.376, 5.892], [1.084, 0.961, 5.66], [5.212, 10.276, 5.575], [9.383, 9.387, 5.772], [6.728, 9.843, 10.781], [0.783, 3.544, 17.173], [3.188, 2.077, 12.034], [1.238, 4.073, 5.758], [2.177, 0.593, 8.37], [4.113, 4.438, 7.549], [10.182, 9.414, 14.119], [6.049, 7.687, 5.561], [3.537, 7.117, 10.2], [2.629, 0.649, 5.179], [8.07, 9.598, 9.872], [5.561, 2.462, 15.007], [6.734, 9.429, 7.562], [9.28, 9.691, 7.377], [1.032, 0.646, 7.248], [8.068, 2.7, 10.489], [7.063, 2.535, 15.736], [1.08, 7.996, 10.896], [10.432, 10.447, 5.078], [4.257, 4.004, 5.991], [5.568, 8.882, 10.166], [10.307, 4.127, 9.346], [1.754, 9.454, 10.799], [0.927, 10.32, 11.893], [0.467, 5.274, 8.39], [1.081, 9.763, 13.458], [8.132, 7.185, 12.862], [0.511, 6.506, 14.257], [6.55, 6.152, 5.874], [5.2, 9.086, 22.795], [7.666, 7.667, 21.453], [2.65, 9.21, 22.909], [8.754, 6.084, 15.848], [6.027, 1.825, 13.604], [2.079, 3.3, 14.893], [2.549, 2.488, 16.758], [10.173, 9.238, 22.952], [9.502, 0.663, 22.599], [7.855, 8.932, 15.223], [-0.031, 4.102, 20.862], [3.792, 6.922, 17.281], [9.269, 4.001, 22.466], [4.055, 9.525, 18.358], [8.975, 0.303, 17.34], [1.22, 2.286, 19.274], [9.26, 2.132, 19.026], [-0.075, 0.47, 20.891], [2.762, 5.867, 22.836], [7.69, 3.815, 21.282], [5.074, 0.66, 18.847], [0.265, 2.326, 22.745], [8.135, 5.693, 22.926], [6.422, 9.271, 21.226], [8.871, 8.002, 17.668], [3.854, 2.176, 18.543], [5.049, 4.268, 20.768], [4.764, 5.655, 15.876], [5.23, 0.611, 20.99], [4.994, 7.74, 18.622], [3.905, 7.55, 22.347], [1.595, 2.322, 21.22], [7.446, 9.359, 17.17], [2.418, 7.576, 20.933], [1.306, 9.273, 21.302], [6.296, 5.961, 19.344], [3.957, 0.363, 22.6], [0.211, 0.672, 18.574], [0.718, 7.783, 16.732], [9.327, 7.342, 22.504], [0.075, 5.753, 22.808], [4.997, 7.752, 20.671], [2.495, 4.115, 20.992], [9.834, 2.443, 13.759], [5.482, 1.054, 23.607], [4.996, 3.96, 18.713], [6.539, 9.368, 19.208], [8.352, 2.273, 23.308], [6.631, 5.642, 21.409], [10.212, 3.949, 18.775], [7.741, 0.183, 21.878], [6.069, 4.783, 17.176], [4.024, 4.25, 22.501], [7.757, 5.945, 17.656], [6.163, 6.366, 14.739], [0.828, 9.291, 19.206], [1.179, 5.812, 19.035], [3.181, 2.327, 22.67], [6.386, 7.582, 17.213], [9.188, 5.874, 19.049], [8.531, 4.003, 17.531], [5.253, 6.079, 22.783], [2.435, 0.458, 21.078], [1.388, 5.777, 21.238], [7.795, 2.104, 17.609], [-0.084, 7.516, 20.881], [5.713, 3.606, 23.287], [1.582, 0.73, 17.115], [6.353, 8.104, 13.859], [5.019, 9.14, 14.808], [0.055, 7.461, 18.697], [6.542, 2.12, 22.368], [6.338, 0.541, 17.285], [2.086, 8.449, 13.558], [8.218, 0.683, 13.877], [1.876, 0.478, 14.15], [9.1, 5.119, 11.366], [4.322, 0.322, 13.18], [3.582, 4.28, 17.212], [1.223, 2.406, 13.395], [6.832, 9.677, 12.373], [9.681, 7.746, 15.36], [3.152, 6.199, 14.514], [6.356, 2.483, 18.968], [5.064, 3.989, 14.716], [4.501, 4.795, 12.462], [6.752, 5.043, 12.21], [2.927, 9.269, 16.208], [1.621, 5.552, 16.409], [8.084, 4.378, 14.207]]}, "run_times": ["melt and quench of 2 cells with the learned potential PET-MAD, 64 runs (162 atoms): 3,407 to 6,170 s each on 4 vCPUs (AMD EPYC).", "r²SCAN relaxation, 128 runs (162 atoms): 111 to 1,262 s each on 16 vCPUs (AMD EPYC, Intel Xeon).", "HSE06 single point, 4 runs (162 atoms): 439 to 702 s each on 16 vCPUs (AMD EPYC)."]}